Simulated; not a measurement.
{"formula": "C10H6O2N2F6", "space_group": "P-1", "property": "Bader charges", "method": {"name": "r²SCAN+rVV10, with Bader's analysis of the density", "program": "our DFT code", "known_error": "In our tests on over 100 crystals, our DFT code's and VASP's mean charges of an element differed by 0.01 e in the median, and by about 0.3 e at most, in perchlorates, where our DFT code's match a calculation with all the electrons."}, "notes": ["Sites are numbered by element in the order of the structure's list, and are given only where an element's atoms differ by 0.05 e or more.", "A Bader charge is not an oxidation state: in a salt it's usually smaller, and in an alloy it also counts how the atoms share the space.", "Our own script averages the atoms' charges, and gives any maximum of the density on a bond between two like atoms of a non-metal or metalloid to those atoms.", "The remaining notes are on the crystal's structure and ground state.", "In a crystal of molecules, the gap in r²SCAN+rVV10 was typically 35 to 45% narrower than by G₀W₀ in our tests."], "values": {"mean_charges_e": {"C": 0.77, "H": 0.24, "O": -1.22, "N": -1.34, "F": -0.67}, "charges_of_unlike_sites_e": {"C1": 0.35, "C2": -0.01, "C3": 1.89, "C4": 0.01, "C5": 1.62, "H1": 0.51, "H2": 0.1, "H3": 0.09}, "mean_basin_volumes_Å3": {"C": 7.7, "H": 4.5, "O": 16.5, "N": 12.9, "F": 14.4}}, "structure": {"cell": {"a": 5.079, "b": 5.027, "c": 9.766, "alpha": 93.91, "beta": 91.66, "gamma": 90.99}, "sites": [["C", "2i", 0.0192, 0.2027, 0.1047], ["C", "2i", 0.1894, 0.982, 0.9005], ["C", "2i", 0.1875, 0.7522, 0.3802], ["C", "2i", 0.2091, 0.1838, 1.0043], ["C", "2i", 0.2401, 0.5403, 0.2627], ["H", "2i", 0.1535, 0.5408, 0.7512], ["H", "2i", 0.3362, 0.9691, 0.8223], ["H", "2i", 0.37, 0.3265, 1.0056], ["O", "2i", 0.4681, 0.508, 0.229], ["N", "2i", 0.0249, 0.4072, 0.2112], ["F", "2i", 0.0673, 0.184, 0.612], ["F", "2i", 0.264, 0.6618, 0.501], ["F", "2i", 0.3272, 0.9748, 0.3632]], "relaxed_in": "r²SCAN+rVV10", "starting_structure": "a measured one from the Crystallography Open Database"}, "ground_state": {"method": "r²SCAN+rVV10", "program": "our DFT code", "energy_above_hull_meV_per_atom": 213, "magnetic_order": "none"}, "notes_on_the_results": {"notes": ["The remaining notes are on the crystal's structure and ground state.", "Its volume ends 10% smaller and its cell's b ends 7% shorter than in the measured structure from which it began. The calculation leaves out thermal and zero-point expansion."]}, "run_times": {"this_property": ["Our DFT code, r²SCAN+rVV10 single point with Bader charges (26 atoms, 160 k-points): 21 s on 16 vCPUs (AMD EPYC)."]}}